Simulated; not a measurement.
{"formula": "CrMnFe", "space_group": "P-3m1", "property": "magnetic ground state among collinear orders", "method": {"name": "r²SCAN", "program": "dft", "known_error": "On metals of V to Ni other than oxides and halides in our tests, it told rightly whether a magnet has a net moment or is an antiferromagnet in 82 of 96, made strong magnets' net moments 14% too large on average, and gave moments to 13 of 22 that have no magnetic order. Its competing phases and elements may have used any of our builds. Put on one zero, their energies agreed within 0.13 meV per atom in nine of ten, but about one magnetic run in fifty ended in another state."}, "notes": ["The moments are spins alone, and a site's is that within a sphere whose radius is about 0.4 of its atom's shortest bond.", "r²SCAN puts the magnetic metals Cr, Fe and Co too low in energy beside many of their compounds, so one that has been made can seem unstable, most of all where that element is among its competing phases.", "Plain r²SCAN's moments in the antiferromagnetic metals that we tested were about right where the measured ones are large, but 1 to 2 μB too high where those are about 2 μB or less. Plain r²SCAN also gives moments, small or large, to many metals that have no magnetic order.", "r²SCAN's large moments on Mn made several metals' volumes over 5% too large in our tests."], "caution": "Some of these results are doubtful; see the notes after them.", "values": {"magnetic_order": "antiferromagnetic", "kind_of_order_is_decided_in_this_method": true, "net_moment_μB_per_formula_unit": 0.0, "site_moments_μB": {"Cr": [2.5, -2.5], "Mn": [3.17, -3.17], "Fe": [2.63, -2.63]}, "list_of_orders": [{"order": "the ground state's order (spins opposed in none of the Fe–Fe pairs at 2.47 Å, all of the Cr–Mn pairs at 2.51 Å, all of the Cr–Cr pairs at 2.52 Å and all of the Cr–Fe pairs at 2.53 Å)", "energy_meV_per_magnetic_atom": -141}, {"order": "Cr opposed to Mn and Fe (spins opposed in none of the Fe–Fe pairs at 2.47 Å, all of the Cr–Mn pairs at 2.51 Å, none of the Cr–Cr pairs at 2.52 Å and all of the Cr–Fe pairs at 2.53 Å)", "energy_meV_per_magnetic_atom": 0}, {"order": "spins opposed in all of the Fe–Fe pairs at 2.47 Å, all of the Cr–Mn pairs at 2.51 Å, all of the Cr–Cr pairs at 2.52 Å and all of the Cr–Fe pairs at 2.53 Å", "energy_meV_per_magnetic_atom": 69}, {"order": "Fe opposed to Mn (spins opposed in none of the Fe–Fe pairs at 2.47 Å, all of the Cr–Mn pairs at 2.51 Å, none of the Cr–Cr pairs at 2.52 Å and none of the Cr–Fe pairs at 2.53 Å) (0.3 μB on Cr)", "energy_meV_per_magnetic_atom": 145}, {"order": "Cr and Fe opposed to Mn (spins opposed in none of the Fe–Fe pairs at 2.47 Å, all of the Cr–Mn pairs at 2.51 Å, none of the Cr–Cr pairs at 2.52 Å and none of the Cr–Fe pairs at 2.53 Å)", "energy_meV_per_magnetic_atom": 147}]}, "structure": {"cell": {"a": 4.085, "c": 5.233}, "sites": [["Cr", "2d", "1/3", "2/3", 0.0854], ["Mn", "2c", 0, 0, 0.2476], ["Fe", "2d", "1/3", "2/3", 0.5698]], "relaxed_in": "r²SCAN", "starting_structure": "a calculated one from the Alexandria database"}, "ground_state": {"method": "r²SCAN", "program": "dft", "energy_above_hull_meV_per_atom": 104}, "notes_on_the_results": {"notes": ["By their coarse meshes of k-points, the list's energies can be several meV off.", "Spins are parallel out to 2.47 Å, and opposed in all of the Cr–Mn pairs at 2.51 Å and in all of the Cr–Cr pairs at 2.52 Å.", "This is the lowest state found from 56 collinear starts. The list's distances and energies, per Cr or Mn or Fe atom, are from rougher runs with fewer k-points, on one structure close to the final one. With the two compared states relaxed and with the full k-points, this state lies 143 meV per Cr or Mn or Fe atom below the state that parallel spins led to. Some spins of a parallel start turned over by themselves, so there is no relaxed parallel state to compare with. The list leaves out further states, from +179 up."]}}